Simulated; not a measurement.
{"formula": "Zn(OH)F", "space_group": "Pnma", "property": "elastic stiffness", "method": {"name": "r²SCAN, from the stresses under strains of about 1% with the atoms relaxed, at 0 K", "program": "dft", "known_error": "In our tests of r²SCAN on semiconductors and insulators without moments, the bulk modulus was typically 6% from the measured one (167 crystals), and the shear modulus 4%, mostly too high (57)."}, "notes": ["The constants are the independent ones, in Voigt's notation, with x along a and y in the plane of a and b.", "The first three moduli are a polycrystal's, as Hill's means of Reuss's and Voigt's bounds, and they give the sound speeds and the Debye temperature. The hydrostatic bulk modulus is a single crystal's, in the limit of zero pressure. The minimum conductivity is Cahill's estimate of what vibrations alone would carry in the same solid fully disordered, at high temperature, and isn't the crystal's.", "An elastically stable crystal can still have unstable vibrations.", "The remaining notes are on the crystal's structure and ground state.", "A real form can lie above another if it is made at high pressure or temperature. DFT can also misrank two forms, as r²SCAN puts rutile above anatase, and hcp Co above bcc.", "The gap in r²SCAN is typically 20 to 30% too narrow, by our tests."], "caution": "The crystal's structure or ground state is in some doubt; see the notes after the results.", "structure": {"cell": {"a": 10.312, "b": 3.127, "c": 4.63}, "sites": [["Zn", "4c", 0.1286, 0.25, 0.0153], ["O", "4c", 0.4462, 0.25, 0.29], ["H", "4c", 0.4213, 0.25, 0.0884], ["F", "4c", 0.3007, 0.25, 0.7811]], "relaxed_in": "r²SCAN", "starting_structure": "a measured one from the Crystallography Open Database"}, "values": {"bulk_modulus_GPa": 80.0, "shear_modulus_GPa": 33.4, "young_modulus_GPa": 87.9, "poisson_ratio": 0.32, "elastically_stable": true, "elastic_constants_GPa": {"C11": 152, "C12": 72.8, "C13": 54.3, "C22": 169, "C23": 43.3, "C33": 94.4, "C44": 21.0, "C55": 36.0, "C66": 35.7}, "density_g_per_cm3": 4.51, "hydrostatic_bulk_modulus_GPa": 76.0, "bulk_modulus_bounds_GPa": [76.0, 83.9], "shear_modulus_bounds_GPa": [32.0, 34.8], "universal_anisotropy_index": 0.55, "bulk_over_shear_modulus": 2.39, "young_moduli_along_x_y_z_GPa": [105, 130, 72.7], "linear_compressibilities_along_x_y_z_per_TPa": [2.39, 2.87, 7.9], "longitudinal_sound_speed_km_per_s": 5.25, "transverse_sound_speed_km_per_s": 2.72, "mean_sound_speed_km_per_s": 3.05, "debye_temperature_K": 431, "minimum_lattice_thermal_conductivity_W_per_m_K": 1.3}, "ground_state": {"method": "r²SCAN", "program": "dft", "energy_above_hull_meV_per_atom": 25, "magnetic_order": "none"}, "notes_on_the_results": {"notes": ["The remaining notes are on the crystal's structure and ground state.", "The crystal lies 25 meV per atom above another structure of this formula, one built by analogy with a form of CdOHF, in space group P2_12_12_1."]}, "run_times": {"this_property": ["r²SCAN relaxation in a fixed cell for the elastic constants, 7 runs (16 atoms, 140 k-points): from 7 s (2 steps) to 21 s (5 steps) on 16 vCPUs (AMD EPYC), summing to 1.8 min."]}}